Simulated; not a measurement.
{"formula": "Ni2RhBi4", "space_group": "C2/m", "property": "optical response and colour of a metal", "method": {"name": "r²SCAN", "program": "dft", "known_error": "In our tests on 21 metals, its reflectance near 633 nm missed the measured one by 4 percentage points in the median, but by 19 to 28 in copper, TiN and AuAl₂, and in an earlier test by 38 in VN."}, "notes": ["The spectrum is that of independent particles, without local fields or spin–orbit coupling. The free electrons' damping isn't calculated, but taken as 0.1 eV. The transitions between bands are smeared by 0.1 eV, and their lifetimes, which would smooth peaks and dips, are left out.", "A reflectance is a flat surface's at normal incidence, and the colour is that of its mirror reflection in daylight. They and ε are means over polarisations. The film is free-standing and has that mean ε, and the sunlight is AM1.5G. The sphere is far smaller than the wavelength, and a value for a range is a mean over photon energy. The dip is the lowest clear local minimum from 390 to 750 nm, and its place is only rough.", "The lowest plasmon is taken as the first energy at which ε₁ rises through zero with an ε₂ under 2, or under 5 if that zero is sharp. The strongest peak of energy loss can lie far higher. Over 8 eV ε₁ often grazes zero, so the plasmon can be many eV wide, and another zero could have counted. Its energy hasn't been tested against measurement."], "structure": {"cell": {"a": 12.994, "b": 4.034, "c": 6.922, "beta": 121.08}, "sites": [["Ni", "4i", 0.2506, 0, 0.2575], ["Rh", "2a", 0, 0, 0], ["Bi", "4i", 0.1303, 0, 0.4699], ["Bi", "4i", 0.3705, 0, 0.0425]], "relaxed_in": "r²SCAN", "starting_structure": "a calculated one from the Alexandria database"}, "values": {"unscreened_plasma_energy_of_free_electrons_eV": 4.49, "least_unscreened_plasma_energy_over_polarisations_eV": 3.36, "polarisation_of_plasmon_and_onset": "in the direction in which the crystal conducts best", "lowest_plasmon_eV": 16.03, "interband_onset_eV": null, "reflectance_percent": {"450 nm": 54, "550 nm": 56, "633 nm": 59, "650 nm": 60}, "permittivity_at_633_nm": {"ε1": -5.2, "ε2": 20}, "dip_in_reflectance": {"wavelength_nm": 460, "reflectance_percent": 54}, "interband_ε2": {"0.5 eV": 79, "0.75 eV": 61, "1 eV": 51, "1.25 eV": 40, "1.5 eV": 27, "2 eV": 19, "3 eV": 17, "5 eV": 5.9}, "plasmonic_quality_−ε1/ε2_at_633_nm": 0.27, "colour_CIELAB": {"L*": 80, "a*": 1, "b*": 2, "C*": 2}, "sunlight_absorbed_by_an_opaque_piece_percent": 36, "daylight_through_a_10_nm_film_percent": 23, "width_of_hyperbolic_range_eV": 0.0, "absorption_of_a_small_sphere_in_water_um2_per_um3": {"400 to 700 nm": 14, "700 to 1350 nm": 4.1}, "mean_interband_ε2_from_800_to_2500_nm": 50}, "ground_state": {"method": "r²SCAN", "program": "dft", "energy_above_hull_meV_per_atom": 41, "magnetic_order": "none"}, "notes_on_the_results": {"notes": ["The free electrons' plasma energy is 4.49 eV (5.3 along b, 4.6 at 8° from c and 3.4 nearly perpendicular to the bc plane). The plasmon is given for light polarised in the direction in which the crystal conducts best. With the transitions between bands, the lowest plasmon lies at 16.03 eV, where that polarisation's ε₁ rises through zero and ε₂, with the free electrons' part, is 0.76.", "For light polarised in the direction in which the crystal conducts best, the ε₂ of the transitions between bands is already over 1 at 0.3 eV, the lowest energy that is looked at, so no onset is given. A clear window, in which it stays under 1 just above the plasmon, is looked for only where the plasmon lies under 5 eV.", "At 633 nm, depending on the polarisation, the reflectance runs from 55 to 62%, a contrast of 7 points.", "The absorption of a small sphere of it in water has no strong, clear peak between 0.5 and 5 eV, but rises to 93 μm² per μm³ by 5 eV. The sphere's plasmon needs ε₁ near −3.5 and a small ε₂.", "From 2.24 eV to 3.00 eV, ε₁ is negative for one polarisation and positive for another, and that is the widest of several such stretches. But to count as hyperbolic it has to be larger in size than ε₂ in both, and no such range is 0.05 eV wide. Within that stretch it comes nearest at 2.64 eV, where ε is −5.3 + 16i along b and 3.1 + 17i at 53° from a."]}, "run_times": {"this_property": ["r²SCAN single point with independent-particle optics (7 atoms, 384 k-points, 192-point k-mesh for the optics, 118 bands, k·p interpolation between the k-points): 1.9 min on 4 vCPUs (AMD EPYC)."]}}